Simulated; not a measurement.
{"formula": "Cs3Rb4KCl8", "space_group": "R-3m", "property": "Bader charges", "method": {"name": "r²SCAN+rVV10, with Bader's analysis of the density", "program": "our DFT code", "known_error": "In our tests on over 100 crystals, our DFT code's and VASP's mean charges of an element differed by 0.01 e in the median, and by about 0.3 e at most, in perchlorates, where our DFT code's match a calculation with all the electrons."}, "notes": ["A Bader charge is not an oxidation state: in a salt it's usually smaller, and in an alloy it also counts how the atoms share the space.", "Our own script averages the atoms' charges, and gives any maximum of the density on a bond between two like atoms of a non-metal or metalloid to those atoms.", "The remaining notes are on the crystal's structure and ground state.", "The gap of a halide in r²SCAN+rVV10 is typically 25 to 35% too narrow, by our tests."], "structure": {"cell": {"a": 9.415, "c": 23.108}, "sites": [["Cs", "9d", 0.5, 0, 0.5], ["Rb", "3a", 0, 0, 0], ["Rb", "9e", 0.5, 0, 0], ["K", "3b", 0, 0, 0.5], ["Cl", "6c", 0, 0, 0.2558], ["Cl", "18h", 0.1601, 0.8399, 0.5855]], "relaxed_in": "r²SCAN+rVV10", "starting_structure": "a calculated one from the Alexandria database"}, "values": {"mean_charges_e": {"Cs": 0.84, "Rb": 0.85, "K": 0.87, "Cl": -0.85}, "mean_basin_volumes_Å3": {"Cs": 38.8, "Rb": 29.1, "K": 23.7, "Cl": 39.9}}, "ground_state": {"method": "r²SCAN+rVV10", "program": "our DFT code", "energy_above_hull_meV_per_atom": 29, "magnetic_order": "none"}, "notes_on_the_results": {"notes": ["The basins leave out 3% of the cell, where the density is under 0.001 electrons per bohr³."]}, "run_times": {"this_property": ["Our DFT code, r²SCAN+rVV10 single point with Bader charges (16 atoms, 4×4×4 k-mesh): 32 s on 4 vCPUs (Intel Xeon)."]}}